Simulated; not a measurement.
{"formula": "Li2TeCl6", "space_group": "P-31m", "property": "band gap under pressure", "method": {"name": "r²SCAN+rVV10, from cells of slightly less and more volume with the shape and atoms relaxed, at 0 K", "program": "dft", "known_error": "In our tests of r²SCAN on nine mostly stiff crystals without moments, the gap's dE/d ln V was on average 1.0 eV from the measured one and its dE/dP 7 meV per GPa, though a soft crystal's error per GPa can be many times that."}, "notes": ["Its molecules, chains or layers are only weakly bound to one another, so the modulus, and any slope per GPa, is rough.", "The slopes leave out spin–orbit coupling, which can change them.", "The remaining notes are on the crystal's structure and ground state.", "The gap of a halide in r²SCAN+rVV10 is typically 25 to 35% too narrow, by our tests.", "With spin–orbit coupling a gap in r²SCAN+rVV10 is usually too narrow, so it needn't be nearer the real one than the gap without."], "structure": {"cell": {"a": 6.38, "c": 5.874}, "sites": [["Li", "2c", "1/3", "2/3", 0], ["Te", "1a", 0, 0, 0], ["Cl", "6k", 0.3335, 0, 0.2415]], "relaxed_in": "r²SCAN+rVV10", "starting_structure": "a calculated one, made by putting other elements into a structure from the Materials Project or the Crystallography Open Database and relaxing it with the learned potential PET-OMat"}, "values": {"gap_slope_with_pressure_meV_per_GPa": -111, "gap_slope_with_log_volume_eV": 1.74, "least_direct_gap_slope_with_log_volume_eV": 1.74, "hydrostatic_bulk_modulus_GPa": 15.7}, "ground_state": {"method": "r²SCAN+rVV10", "program": "dft", "energy_above_hull_meV_per_atom": 9, "band_gap_eV": 2.91, "band_gap_with_spin_orbit_eV": 2.61, "magnetic_order": "none"}, "notes_on_the_results": {"notes": ["With 2% less and more volume (steps of 0.02 in ln V), and the shape and atoms relaxed, the pressure changes by +0.34 and −0.29 GPa, which is a bulk modulus of 15.7 GPa. Each 1% of volume changes a by 0.21% and c by 0.59%.", "The r²SCAN+rVV10 gap changes by −36 meV when squeezed and by +33 meV when stretched, so dE/d ln V is 1.74 eV and dE/dP is −110.6 meV per GPa.", "The gap stays direct, so the least direct gap has nearly the same slope."]}, "run_times": {"this_property": ["r²SCAN+rVV10 relaxation in a fixed cell, 5 runs (9 atoms, 252 k-points): from 5 s (1 step) to 17 s (3 steps) on 16 vCPUs (Intel Xeon), summing to 48 s.", "r²SCAN+rVV10 single point with band energies, 3 runs (9 atoms, 4×4×4 k-mesh): from 10 s (bands at 19 k-points) to 14 s (bands at 38 k-points) on 4 vCPUs (Intel Xeon), summing to 35 s.", "Together these used 15 vCPU-minutes."]}}